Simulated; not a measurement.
{"formula": "RhCu", "space_group": "Pmmn", "property": "relaxed structure and formation energy", "method": {"name": "r²SCAN", "program": "dft", "known_error": "On alloys and other crystals with few anions or none in our tests, it missed measured formation enthalpies by 0.05 eV per atom and volumes by 1.5% on average. Its competing phases and elements may have used any of our builds. Put on one zero, their energies agreed within 0.13 meV per atom in nine of ten, but about one magnetic run in fifty ended in another state."}, "notes": ["A learned potential took the relaxation's first steps, and DFT finished it. No distortion of lower symmetry was looked for, except any that an order of spins or orbitals brings, so the crystal may be unstable against one.", "The hull is built from a list of measured and predicted phases of these elements, in the same method. Most of those were relaxed by a learned potential and then loosely by DFT, which in a few left the potential's cell as it was.", "In our tests the cohesive energies of 22 transition metals missed by 0.4 eV per atom on average, and a compound carries its elements' errors in proportion.", "The states at the Fermi level are averaged over about 0.1 eV.", "The formation energy is relative to fcc Rh and fcc Cu."], "structure": {"origin_choice": 2, "cell": {"a": 2.647, "b": 4.311, "c": 4.497}, "sites": [["Rh", "2a", 0.25, 0.25, 0.0755], ["Cu", "2b", 0.25, 0.75, 0.4271]], "relaxed_in": "r²SCAN", "before_relaxation": {"source": "a calculated one from the Alexandria database", "space_group": "Pmmn", "origin_choice": 2, "cell": {"a": 2.683, "b": 4.356, "c": 4.562}, "sites": [["Rh", "2a", 0.25, 0.25, 0.0759], ["Cu", "2b", 0.25, 0.75, 0.4262]]}}, "values": {"formation_energy_eV_per_atom": 0.062, "energy_above_hull_meV_per_atom": 62, "cohesive_energy_eV_per_atom": 4.61, "band_gap_eV": 0.0, "states_at_fermi_level_per_eV_per_atom": 1.03, "unenhanced_sommerfeld_coefficient_mJ_per_K2_per_mol_of_atoms": 2.43, "density_g_per_cm3": 10.77, "volume_Å3_per_atom": 12.83, "magnetic_order": "none", "dimensions_of_bonding": 3, "is_polar": false, "nearest_neighbours_Å": {"Rh–Cu": 2.6}, "neighbours": {"Rh": "6 Cu (2 at 2.60, 2 at 2.62 and 2 at 2.67 Å) and 6 Rh (4 at 2.62 and 2 at 2.65 Å) [anticuboctahedron]", "Cu": "6 Rh (2 at 2.60, 2 at 2.62 and 2 at 2.67 Å) and 6 Cu (4 at 2.61 and 2 at 2.65 Å) [anticuboctahedron]"}, "lowest_mixture_of_other_formulas": [{"formula": "Cu", "share_of_atoms": 0.5}, {"formula": "Rh", "share_of_atoms": 0.5}], "energy_above_that_mixture_meV_per_atom": 62}, "notes_on_the_results": {"notes": ["Another structure of this formula, one from Alexandria in space group P4/nmm, lies 27 meV per atom below the crystal. That structure has a formation energy of 0.035 eV per atom and 12.7 Å³ per atom, and is listed with 4 atoms in its primitive cell. On its own mesh of k-points, that structure's gap is zero in r²SCAN.", "No lower state came from starting with parallel or opposed spins."]}, "run_times": {"relaxation_and_ground_state": ["The learned potential PET-MAD, first guess at the structure, which DFT may not use (4 atoms): 8 s on 4 vCPUs (AMD EPYC).", "r²SCAN single point, 12 runs: from 9 s (4 atoms, 168 k-points, spin-polarised) to 96 s (8 atoms, 300 k-points, spin-polarised, light settings) on 4 vCPUs (Intel Xeon), summing to 4.8 min.", "r²SCAN relaxation (4 atoms, 672 k-points, 6 steps): 15 s on 4 vCPUs (Intel Xeon).", "r²SCAN relaxation (4 atoms, 3,960 k-points, 5 steps): 18 s on 16 vCPUs (Intel Xeon).", "r²SCAN single point with band energies (4 atoms, 840 k-points, bands at 650 k-points): 30 s on 4 vCPUs (Intel Xeon).", "Together these used 28 vCPU-minutes."]}}